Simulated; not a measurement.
{"formula": "K3Pu2ZrTe6", "space_group": "C2/m", "property": "relaxed structure and formation energy", "method": {"name": "r²SCAN+rVV10", "program": "dft", "known_error": "On compounds of Pa to Cm in our tests, with or without rVV10, it missed over 50 measured formation enthalpies by 0.07 to 0.08 eV per atom and 147 volumes by 2.2% on average."}, "notes": ["A learned potential took the relaxation's first steps, and DFT finished it. No distortion of lower symmetry was looked for, except any that an order of spins or orbitals brings, so the crystal may be unstable against one.", "The values with spin–orbit coupling rest on a further run, with no atom moved and the spins started along c. All the others leave it out. With Pa to Cm we haven't tested the coupling's effect on the formation energy against measurement, and it can differ much between functionals and between programs.", "The hull is built from a list of measured and predicted phases of these elements, in the same method. Most of those were relaxed by a learned potential and then loosely by DFT, which in a few left the potential's cell as it was.", "In our tests the cohesive energies of 22 transition metals missed by 0.4 eV per atom on average, and a compound carries its elements' errors in proportion.", "In our tests the cohesive energies of Th to Cm missed by up to 1 eV per atom.", "The density takes Pu's mass number as 244.", "A label such as K1 counts that element's sites, in the structure's order.", "The formation energy is relative to bcc K, distorted δ-Pu (not its usual form, antiferromagnetic in r²SCAN+rVV10, unlike the real metal), ω-Zr (lower in r²SCAN+rVV10 than its usual form) and trigonal Te.", "Our list of phases has no other structure of this formula, so none was compared.", "A partly filled 5f shell has several states in r²SCAN, and a calculation can end in one that is up to 0.1 eV per atom above the lowest, with another gap and another ranking of the magnetic orders.", "The moments on plutonium are the spins alone, without the orbital moment, which opposes the spin and is usually as large or larger. The real moments on plutonium, and their order, may be quite different, or they may vanish. With five 5f electrons plutonium's real moment is about 1 μB at most, and with six it is zero, so a larger spin here doesn't mean a larger real moment.", "Plutonium has no stable isotope, so this crystal is radioactive.", "Its gap is called direct or indirect in the zone of the magnetic cell, which is twice as large as the crystal's primitive cell and folds its bands.", "r²SCAN+rVV10 can choose the wrong magnetic order, or give one to a crystal that really has none."], "caution": "Some of these results are doubtful; see the notes after them.", "values": {"formation_energy_eV_per_atom": -1.361, "energy_above_hull_meV_per_atom": 3, "cohesive_energy_eV_per_atom": 3.96, "band_gap_eV": 0.23, "gap_is_direct": false, "least_direct_gap_eV": 0.26, "density_g_per_cm3": 5.79, "volume_Å3_per_atom": 34.98, "magnetic_order": "antiferromagnetic", "kind_of_order_is_decided_in_this_method": true, "net_moment_μB_per_formula_unit": 0.0, "formation_energy_with_spin_orbit_eV_per_atom": -1.336, "band_gap_with_spin_orbit_eV": 0.21, "dimensions_of_bonding": 3, "is_polar": false, "nearest_neighbours_Å": {"Zr–Te": 2.97, "Pu–Te": 3.15, "K–Te": 3.44}, "neighbours": {"K1": "6 Te (4 at 3.44 and 2 at 3.57 Å) [KTe₆ octahedron, angles 76 to 104°]", "K2": "6 Te (2 at 3.44, 2 at 3.47 and 2 at 3.54 Å) [KTe₆ octahedron, angles 75 to 102°]", "Pu": "6 Te (2 at 3.15, 2 at 3.16 and 2 at 3.18 Å) [PuTe₆ octahedron, angles 82 to 94°]", "Zr": "6 Te (4 at 2.97 and 2 at 2.99 Å) [ZrTe₆ octahedron]", "Te1": "1 Zr at 2.99 Å, 2 Pu at 3.15 Å and 3 K (2 at 3.47 and 1 at 3.57 Å)", "Te2": "1 Zr at 2.97 Å, 2 Pu at 3.16 and 3.18 Å and 3 K (2 at 3.44 and 1 at 3.54 Å)"}, "lowest_mixture_of_other_formulas": [{"formula": "KPuTe2", "space_group": "R-3m", "share_of_atoms": 0.667, "formation_energy_eV_per_atom": -1.457, "structure_is_from": "Alexandria"}, {"formula": "K2ZrTe3", "space_group": "P2_1/m", "share_of_atoms": 0.25, "formation_energy_eV_per_atom": -1.216, "structure_is_from": "OQMD"}, {"formula": "ZrTe", "space_group": "P-6m2", "share_of_atoms": 0.083, "formation_energy_eV_per_atom": -1.074, "structure_is_from": "the Materials Project"}], "energy_above_that_mixture_meV_per_atom": 3}, "structure": {"cell": {"a": 7.69, "b": 13.462, "c": 8.522, "beta": 107.93}, "sites": [["K", "2a", 0, 0, 0], ["K", "4g", 0, 0.327, 0], ["Pu", "4h", 0, 0.1641, 0.5], ["Zr", "2d", 0, 0.5, 0.5], ["Te", "4i", 0.2569, 0, 0.7149], ["Te", "8j", 0.227, 0.3424, 0.7106]], "relaxed_in": "r²SCAN+rVV10", "before_relaxation": {"source": "a calculated one from the Alexandria database", "space_group": "C2/m", "cell": {"a": 7.729, "b": 13.389, "c": 8.634, "beta": 107.42}, "sites": [["K", "2a", 0, 0, 0], ["K", "4g", 0, 0.3289, 0], ["Pu", "4h", 0, 0.1662, 0.5], ["Zr", "2d", 0, 0.5, 0.5], ["Te", "4i", 0.2532, 0, 0.7081], ["Te", "8j", 0.2275, 0.3415, 0.7071]]}}, "notes_on_the_results": {"notes": ["Through its 6 Te, Pu shares edges with 3 Pu and 3 Zr. Through its 6 Te, Zr shares edges with 6 Pu. That count leaves out K.", "In its magnetic order, a distortion strains the crystal by up to 1.1% and shifts atoms by up to 0.04 Å, which is averaged out in the structure that is given. Before that averaging, Pu has 6 Te at 3.13 to 3.19 Å.", "Spin–orbit coupling changes the gap by at most a third, and on average narrows the direct gaps by under a third of the least one, so the bands are taken not to be inverted by it. Its band edges weren't searched for again with spin–orbit coupling, so its gap with that may be too wide.", "Calculated moments can open a gap as narrow as this crystal's in one that is really a metal, as r²SCAN's do in TaSe₂, though a real gap may also be wider."]}, "run_times": {"relaxation_and_ground_state": ["The learned potential PET-OMat, first guess at the structure, which DFT may not use (12 atoms): 6 s on 4 vCPUs (Intel Xeon).", "r²SCAN+rVV10 single point (12 atoms, 3×3×3 k-mesh, spin-polarised): 73 s on 4 vCPUs (AMD EPYC).", "r²SCAN+rVV10 single point, 19 runs (spin-polarised): from 35 s (12 atoms, 5×5×5 k-mesh, light settings) to 41 min (24 atoms, 60 k-points) on 16 vCPUs, summing to 2.7 h.", "r²SCAN+rVV10 single point, 2 runs (24 atoms, 60 k-points, spin-polarised): 9.4 to 13 min each on 32 vCPUs (AMD EPYC).", "r²SCAN+rVV10 relaxation, 2 runs (spin-polarised, 6 steps): 5.5 min (12 atoms, 100 k-points) and 12 min (24 atoms, 54 k-points) on 16 vCPUs (Intel Xeon).", "r²SCAN+rVV10 relaxation, 3 runs (spin-polarised): from 15 min (12 atoms, 240 k-points, 4 steps) to 17 min (24 atoms, 54 k-points, 3 steps) on 32 vCPUs, summing to 48 min.", "r²SCAN+rVV10 relaxation, with its SCF unconverged, 3 runs (spin-polarised): from 7.7 min (12 atoms, 240 k-points) to 11 min (24 atoms, 54 k-points) on 16 vCPUs (Intel Xeon), summing to 27 min.", "r²SCAN+rVV10 single point with band energies, 3 runs (24 atoms, spin-polarised): from 15 min (18 k-points, bands at 17 k-points) to 56 min (60 k-points, bands at 47 k-points) on 16 vCPUs (Intel Xeon), summing to 1.7 h.", "r²SCAN+rVV10+SOC single point with band energies (24 atoms, 18 k-points, bands at 17 k-points): 28 min on 16 vCPUs (Intel Xeon).", "Together these used 127 vCPU-hours."]}}